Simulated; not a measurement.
{"film": "amorphous InGaZnO₄ of low density (4.75 g/cm³)", "atoms_in_a_cell": {"In": 24, "Ga": 24, "Zn": 24, "O": 96}, "method": "Plane-wave PAW calculations in our DFT code, on periodic amorphous cells of about 72 metal atoms, which a learned potential quenched and r²SCAN relaxed. The other methods are single points there, and the nuclei are at rest. DD-PBE0 has 1/ε∞ of exact exchange, and HISS is a double range-separated hybrid. DD-RSH-CAM has Thomas and Fermi's range here, counting the d shells, which isn't fitted to ε(q) as the published method's is. In the gaps that share is 0.337 and that range 1.24 Å⁻¹, while for ε∞ DD-PBE0's share is 1.11 over r²SCAN's ε∞ of the cell. The structures are from the one k-point (¼, ¼, ¼), and the levels and masses from a 2×2×2 mesh that includes Γ. Permittivities are by perturbation theory, with the field on a shifted 2×2×2 mesh. The middle of the smooth cutoff is at 540 eV, or 510 in the hybrids and 570 in TASK, and the ageing's trials were at 330.", "film's_making": "The film is modelled by 8 cubic, periodic and stoichiometric cells of 168 atoms, with no surface and no hydrogen of their own. A learned potential cooled each from a melt, at 10 K/ps from 1,900 to 700 K, in a swollen box that it then released, which left it less dense, with wider voids. r²SCAN relaxed the cells to zero pressure, though a cube keeps a shear stress of about 1 GPa, and aged them: it put a vacancy (neutral, and +2) or a proton at each O, or a hydride beside each metal atom, relaxed, undid that and relaxed again, and kept any form that was over 0.04 eV lower with no O–O or metal–metal bond. A wider search can still find lower ones. A sputtered or ALD film isn't made so, and its structure may differ.", "definitions": "The gap is from the highest filled level to the lowest empty one. The former is a localised tail state, so it isn't a Tauc gap. An edge's zero is the electrostatic potential within 0.5 Å of the O nuclei, less the free atom's, as a mean. It depends on the PAW datasets, so only changes between films in one method mean anything. Those aren't band offsets, since the zero moves with O's neighbours, as a core level does. The mass is the mean of three at the conduction band's minimum, with no carriers. The ions' part is harmonic and at fixed strain, and one soft mode can raise it greatly, so a film's is its cells' median. A metal atom is bonded to each O within 2.65 Å for In, 2.4 for Ga and 2.5 for Zn. The number of atoms that a state is spread over is the inverse of the sum of their shares' squares. Bragg strength is the mean of the three largest |⟨exp(ik·r)⟩|², and crystal-like atoms are counted by Steinhardt's q₆, each for the more ordered of the cations and the anions. A cell that passed 0.35 or 25% was dropped.", "known_errors": "In one cell of InGaZnO₄, Γ alone gave gaps within 0.05 eV (1.1%) of this mesh's in r²SCAN, TASK, HSE06, PBE0, DD-RSH-CAM and G₀W₀, and finer meshes raised r²SCAN's ε∞ by 0.4%. G₀W₀'s gap there, at Γ, was 21% wider from HSE06 than from r²SCAN. Before any ageing, eight cells of InGaZnO₄ that were three times as large had mean gaps at Γ 11 ± 4% narrower in r²SCAN and 7 ± 2% in HSE06 than eight of this size (with standard errors). So the gap isn't converged in size, probably since a larger cell holds a deeper tail state. In r²SCAN those cells were 1.3 ± 0.8% denser, and their mean bonds 0.1 to 0.2% longer. For ten cells drawn at random across the films, r²SCAN in VASP (at 600 eV, with its own PAW datasets) gave gaps at Γ 1.2 to 2.7% narrower than our DFT code's, and pressures of 0.8 to 1.1 GPa, which our DFT code's stiffnesses turn into 0.8 to 1.2% more volume. With harder datasets, at 750 eV and Γ alone, one of them had −0.6 GPa.", "lab_check": "Against measured films, r²SCAN's densities of InGaZnO₄, In₂O₃ and Ga₂O₃ were 2.3% off and the peaks of six bond lengths 0.9% (root mean squares), within our bars of 5 and 2%. Ten measured gaps, of eight compositions from In:Ga:Zn 1:0:1 to Ga₂O₃, were compared with the nearest of ours. On average HSE06's were 21% too narrow, which misses our bar of 15%, r²SCAN's 56%, TASK's 25% and those of G₀W₀ on r²SCAN 6%, while HISS's were 8% too wide, DD-PBE0's 9% and DD-RSH-CAM's 34%. A measured gap is an extrapolated onset, which leaves out the tail states that set these. HSE06's changes with composition were off by 18% of the measured changes (0.14 eV), within our bar of 50%. With no bar set, for InGaZnO₄ and Ga₂O₃ the root of DD-PBE0's ε∞ was 3 to 5% under the refractive index at 620 to 980 nm, and that ε∞ with the ions' part was 1 and 10% over the static permittivity. The masses and edges weren't checked.", "cell": 3, "structure_in_r²SCAN": {"cube's_side_Å": 13.6523, "positions_Å": ["In 6.706 11.737 9.827", "In 11.001 9.587 0.179", "In 5.369 7.719 1.177", "In 13.037 7.434 7.141", "In 0.457 10.283 7.819", "In 10.407 12.666 11.544", "In 6.776 6.507 8.655", "In 3.328 3.263 3.099", "In 11.870 0.706 6.267", "In 10.242 7.068 5.136", "In 4.027 10.463 2.557", "In 7.913 4.597 5.510", "In 12.301 7.613 2.629", "In 0.841 5.597 4.503", "In 10.879 10.529 8.351", "In 7.567 0.141 7.097", "In 7.981 1.349 10.793", "In 0.401 2.298 4.243", "In 2.063 1.846 0.782", "In 5.748 2.521 13.601", "In 2.594 7.317 7.428", "In 1.896 12.926 3.004", "In 13.331 12.848 9.609", "In 12.778 12.804 0.309", "Ga 8.046 8.240 13.486", "Ga 7.470 10.775 1.295", "Ga 9.863 4.927 2.406", "Ga 4.202 6.519 4.052", "Ga 3.133 3.219 11.508", "Ga 4.627 9.003 6.018", "Ga 2.093 10.666 4.871", "Ga 4.208 1.781 6.520", "Ga 0.695 1.122 11.880", "Ga 0.604 5.173 1.191", "Ga 9.371 9.650 11.023", "Ga 9.948 7.445 8.501", "Ga 11.727 5.356 9.879", "Ga 0.140 4.332 11.924", "Ga 6.498 4.326 2.893", "Ga 6.665 3.034 8.114", "Ga 2.052 7.751 1.931", "Ga 1.571 13.491 6.573", "Ga 9.733 12.253 5.831", "Ga 5.896 1.604 4.487", "Ga 13.605 10.396 2.279", "Ga 7.061 12.987 12.905", "Ga 7.920 13.383 3.378", "Ga 9.044 6.316 11.222", "Zn 8.393 7.160 2.741", "Zn 7.867 5.090 0.167", "Zn 6.395 4.192 11.194", "Zn 7.578 10.256 7.175", "Zn 12.528 9.570 5.133", "Zn 4.979 0.181 1.754", "Zn 10.732 1.689 2.794", "Zn 10.033 3.643 7.638", "Zn 6.019 10.146 12.018", "Zn 11.303 5.934 13.382", "Zn 9.443 13.476 1.113", "Zn 13.255 3.323 6.916", "Zn 5.183 9.015 9.168", "Zn 4.190 4.390 8.696", "Zn 3.049 5.691 13.166", "Zn 10.275 0.133 8.869", "Zn 7.542 7.855 6.223", "Zn 6.707 8.991 3.851", "Zn 1.364 4.711 9.231", "Zn 1.904 1.733 8.933", "Zn 5.672 6.939 11.852", "Zn 11.206 3.831 4.937", "Zn 12.464 2.383 9.588", "Zn 12.052 13.042 3.376", "O 13.400 5.784 2.701", "O 6.378 9.460 5.684", "O 6.186 0.301 3.284", "O 8.191 3.327 7.144", "O 10.752 3.561 3.108", "O 10.527 10.582 12.111", "O 0.324 1.131 6.064", "O 5.579 7.430 3.240", "O 10.394 6.621 3.049", "O 8.844 9.580 0.810", "O 7.199 1.418 8.829", "O 8.979 1.012 2.627", "O 13.317 2.604 11.418", "O 9.947 5.064 5.804", "O 9.448 10.757 6.796", "O 11.493 7.677 0.637", "O 1.893 3.776 4.429", "O 11.599 6.584 8.465", "O 13.110 4.059 5.171", "O 4.080 7.207 5.759", "O 0.622 0.527 13.640", "O 13.598 12.355 2.437", "O 3.722 12.460 2.090", "O 5.912 0.961 6.224", "O 3.820 10.051 4.691", "O 1.672 1.317 2.833", "O 12.663 10.732 0.623", "O 0.935 8.336 8.274", "O 0.986 6.289 6.433", "O 9.121 8.018 12.027", "O 12.135 9.757 3.299", "O 6.948 11.976 7.853", "O 8.404 8.095 4.362", "O 8.771 6.329 9.403", "O 10.777 5.783 11.437", "O 0.460 8.599 2.046", "O 6.276 8.538 13.010", "O 2.868 5.715 8.676", "O 4.967 3.209 7.370", "O 0.926 12.332 7.819", "O 8.155 12.859 5.116", "O 4.745 3.704 12.185", "O 7.471 5.707 11.982", "O 11.424 12.544 5.181", "O 2.114 12.540 5.087", "O 8.912 13.214 12.971", "O 12.177 0.641 8.552", "O 11.345 2.675 6.565", "O 8.110 5.206 3.330", "O 6.126 9.914 2.256", "O 9.938 0.913 10.575", "O 12.739 10.944 9.288", "O 9.974 11.965 9.593", "O 12.468 13.094 11.812", "O 2.441 1.786 12.382", "O 4.754 4.833 3.346", "O 7.782 10.458 11.052", "O 1.800 3.787 1.461", "O 12.208 1.282 4.027", "O 4.130 2.056 1.465", "O 3.543 8.757 1.487", "O 1.740 6.514 0.615", "O 12.301 7.456 5.055", "O 6.744 13.338 11.128", "O 3.000 3.143 9.708", "O 6.212 4.452 9.291", "O 6.151 0.537 0.272", "O 0.454 3.094 8.530", "O 4.096 1.983 4.661", "O 6.693 3.923 1.146", "O 9.748 5.054 0.603", "O 0.785 9.864 5.751", "O 6.947 8.640 8.162", "O 9.720 0.124 7.033", "O 5.422 7.229 10.038", "O 6.473 11.371 13.514", "O 1.820 10.704 3.013", "O 10.136 8.961 9.516", "O 6.857 3.150 4.301", "O 3.866 9.038 7.683", "O 7.542 6.966 1.065", "O 5.117 10.516 10.381", "O 13.013 4.903 13.484", "O 1.986 4.594 12.028", "O 8.356 12.075 2.160", "O 12.166 9.447 7.043", "O 11.313 13.624 1.565", "O 4.753 6.342 13.405", "O 7.303 2.743 12.083", "O 13.489 5.284 10.370", "O 2.454 6.716 3.454", "O 6.913 6.055 6.601", "O 11.121 3.769 9.205", "O 2.840 0.954 7.371", "O 9.438 7.853 6.846", "O 1.148 0.464 10.231"], "greatest_shear_stress_from_being_held_cubic_GPa": 0.8}, "network_in_r²SCAN": {"percent_of_atoms_by_their_number_of_bonds": {"In": {"4": 12, "5": 71, "6": 17}, "Ga": {"4": 96, "5": 4}, "Zn": {"3": 4, "4": 92, "5": 4}, "O": {"3": 73, "4": 27}}, "bonds'_quartiles_Å": {"In–O": [2.088, 2.13, 2.19], "Ga–O": [1.829, 1.846, 1.872], "Zn–O": [1.923, 1.976, 2.029]}, "percent_of_linked_polyhedra_that_share": {"a corner": 83, "an edge": 17, "a face": 0}, "radius_of_a_cell's_widest_void_to_the_nuclei_Å": 3.7, "Bragg_strength": 0.22, "percent_of_crystal-like_atoms": 1, "mean_Bader_charges_e": {"In": 1.93, "Ga": 1.94, "Zn": 1.31, "O": -1.29}}, "edge_states_in_HSE06": {"highest_filled": {"atoms_that_it_is_spread_over": 6, "percent_on": {"In": 1, "Ga": 1, "Zn": 14, "O": 84}}, "lowest_empty": {"atoms_that_it_is_spread_over": 147, "percent_on": {"In": 24, "Ga": 11, "Zn": 13, "O": 52}}}, "values": {"gap, in eV": {"r²SCAN": 1.5, "TASK": 2.49, "HSE06": 2.6, "HISS": 3.46, "DD-PBE0": 4.14, "DD-RSH-CAM": 4.92, "G₀W₀ on r²SCAN": 3.16}, "valence edge against a reference at the O atoms, in eV": {"r²SCAN": -10.13, "TASK": -10.61, "HSE06": -10.95, "HISS": -11.94, "DD-PBE0": -11.99, "DD-RSH-CAM": -12.81}, "conduction edge against a reference at the O atoms, in eV": {"r²SCAN": -8.63, "TASK": -8.12, "HSE06": -8.34, "HISS": -8.48, "DD-PBE0": -7.85, "DD-RSH-CAM": -7.89}, "electron's effective mass, in m₀": {"r²SCAN": 0.294, "TASK": 0.354, "HSE06": 0.315}, "optical permittivity ε∞": {"r²SCAN": 3.48, "DD-PBE0": 3.07}, "ions' part of the static permittivity": {"r²SCAN": 5.1}, "density, in g/cm³": {"r²SCAN": 4.92}, "mean In–O bond, in Å": {"r²SCAN": 2.15}, "mean Ga–O bond, in Å": {"r²SCAN": 1.854}, "mean Zn–O bond, in Å": {"r²SCAN": 1.989}, "mean number of bonds of In": {"r²SCAN": 5.04}, "mean number of bonds of Ga": {"r²SCAN": 4.04}, "mean number of bonds of Zn": {"r²SCAN": 4.0}, "mean number of bonds of O": {"r²SCAN": 3.27}}, "ageing_in_r²SCAN": {"trials": 919, "of_which_lowered_the_cell": 19, "lower_forms_taken": 13, "each_cell's_fall_in_energy_eV": [4.31], "like_trials_afterwards_at_random_sites": 24, "falls_of_over_0.04_eV_in_those": []}, "note_on_the_runs": "A run of the ageing, or of its test, holds dozens to hundreds of relaxations, of which only the longest gives the steps and atoms below. A figure in a warning there is one run's.", "run_times": ["anneals by molecular dynamics, and relaxations with a learned potential, and not DFT, 7 runs (168 atoms): 103 to 1,117 s each on one shared H100.", "r²SCAN relaxation of the atoms and the volume, in our DFT code, 4 runs (168 atoms): 9 to 13 s each on one H200.", "r²SCAN relaxations that age the cell, in our DFT code, 3 runs (167 atoms): 1,077 to 1,215 s each on one H200.", "permittivities by perturbation theory, in r²SCAN and then DD-PBE0, in our DFT code (168 atoms): 216 s on one H200.", "single points in r²SCAN, TASK, HSE06, HISS, DD-PBE0, DD-RSH-CAM, with the search for lower states, in our DFT code (168 atoms): 275 s on one H200.", "G₀W₀ on r²SCAN, in our DFT code (168 atoms): 41 s on one H200.", "effective masses by perturbation theory, in r²SCAN, TASK and HSE06, in our DFT code (168 atoms): 25 s on one H200.", "r²SCAN relaxations that test the cell's ageing, in our DFT code (169 atoms): 88 s on one H200."]}